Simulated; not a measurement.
{"material": "P6/mmm BaAg₅(10-10) on C2/m TaAs₂(10-1)", "family": "joints between two conductors", "design": {"substrate": "TaAs2", "film": "BaAg5", "fit": 1}, "method": "One abrupt interface between two stoichiometric slabs in vacuum, at 0 K, with the film strained to the substrate. Indices are on the axes of each space group's standard setting. Each crystal was relaxed beforehand in r²SCAN+rVV10 in VASP. The learned potential PET-MAD ranked its faces and endings, and with D3 chose the arrangement, and but for magnetic metals and some other magnets set the film's thinning and inner displacements and each slab's far face, which DFT holds as they are. r²SCAN+rVV10 in our DFT code (PAW, 480 eV, dipole correction) relaxed up to 6 Å on each side of the interface, and the same atoms of each slab alone, for up to three pairs of endings. The values are those of the pair with the highest work of separation less the cost of its two cuts, which is the potential's less what the bare slabs gain in DFT.", "check_against_measurements": {"summary": "The works were compared with published values for 30 pairs. The 6 pairs of solid elements, whose values rest on estimated surface energies, were 0.27 J/m² off (root mean square), but the 24 of a metal on a carbide, nitride or boride, mostly measured as liquid drops and then raised by 28% (the median by which the solid metals' calculated surface energies exceed their liquids' measured surface tensions), were 1.3 J/m² too high on average, and their differences hardly beat predicting none (1.15 against 1.26 J/m²). The work functions of 41 faces, nearly all of elements, were 0.31 eV off, and 0.11 eV too low on average. Works between other compounds, and the distance, are unchecked. About a fifth of the library was added after this comparison: most of its magnets, ordered alloys and semimetals, every crystal of over 24 atoms, and those with Pr, Nd or a noble gas.", "properties": {"work of separation": {"bar": "missed, with an error in a change of 1.18 J/m², against a bar of 0.45 and 1.44 for predicting no change", "least_change_taken_as_resolved": "1.45 J/m²"}, "contact potential": {"bar": "missed, with an error in a change of 0.41 eV, against a bar of 0.30 and 0.82 for predicting no change", "least_change_taken_as_resolved": "0.45 eV"}}}, "warnings": ["Nothing tests how far the two crystals would react in time, or whether this interface could be grown. Other faces, endings or oxygen contents can give very different values."], "caution": "Some of these results are doubtful; see the notes after them.", "substrate": {"formula": "TaAs2", "space_group": "C2/m", "lattice_lengths_A": [9.348, 3.406, 7.78], "face": "(10-1)", "cells_in_the_ending": 1, "outer_planes_before_relaxing": "As, As at 0.6 Å, Ta at 1.2 Å, Ta at 1.7 Å", "on_the_relaxed_bare_face": "each element's outermost atom lies at a depth of 0.0 Å for As and 1.2 Å for Ta", "bare_work_function_eV": 5.04}, "film": {"formula": "BaAg5", "space_group": "P6/mmm", "lattice_lengths_A": [5.825, 5.825, 4.541], "face": "(10-10)", "cells_in_the_ending": 1, "outer_planes_before_relaxing": "BaAg, Ag at 1.7 Å, Ag₂ at 2.5 Å", "on_the_relaxed_bare_face": "each element's outermost atom lies at a depth of 0.0 Å for Ba and 0.2 Å for Ag", "note": "The lattice lengths are the unstrained crystal's, and the bare levels the strained film's.", "bare_work_function_eV": 2.76}, "fit": "6 cells of BaAg₅(10-10) on 5 of TaAs₂(10-1), with [0001] along [101], in 148.2 Å² and 228 atoms; the film is strained by −2.5% and −4.2% in the plane and +4.8% along its normal", "values": {"work_of_separation_J_per_m2": 1.63, "shortest_distance_across_A": 2.5, "contact_potential_eV": -2.28}, "standard_errors": {"contact_potential_eV": 0.08}, "definitions": {"work_of_separation_J_per_m2": "The energy to part the interface into two relaxed slabs, with the film still strained.", "shortest_distance_across_A": "The shortest distance between an atom of the substrate and one of the film.", "contact_potential_eV": "The film's work function less the substrate's, on the bare faces that join.", "standard_errors": "Rough allowances for tied endings, a field in a slab, charge in r²SCAN's bands or a semimetal's gap on the k-mesh. They aren't statistical, and leave out the method's own error."}, "search": ["the learned potential PET-MAD, with D3's dispersion, relaxed 32 placings of 2 pairs of endings, and has a work of separation of 1.98 J/m² for this one", "TaAs₂ ends, before relaxing and in one cell of its face, in As, As at 0.6 Å, Ta at 1.2 Å, Ta at 1.7 Å", "BaAg₅ ends, before relaxing and in one cell of its face, in BaAg, Ag at 1.7 Å, Ag₂ at 2.5 Å"], "other_endings": ["in the same DFT with BaAg₅ ending in Ag, Ag₂ at 0.8 Å, Ag at 1.7 Å, which ranks 0.49 J/m² behind: contact potential −0.94 eV and work of separation 1.15 J/m², with a bare work function of 4.10 eV for BaAg₅ and Ag–As nearest across (its joined cell's furthest atom, of Ag, moved 0.50 Å)"], "bonding": "shortest distance across 2.50 Å (Ag–As, the film's atom first); contacts within 1.17 times their covalent radii and 0.7 Å of both atoms' shortest: Ag–As 5.4 per nm² at 2.50–2.78 Å, Ba–As 10.1 per nm² at 3.06–3.76 Å, Ba–Ta 2.7 per nm² at 3.51–3.64 Å", "structure": {"cell_A": [[0.0, 8.699, 0.0], [-17.031, 0.0, 0.0], [0.0, 0.0, 43.2]], "symbols": "As As Ta Ta As As As As Ta Ta As As As As Ta Ta As As As As Ta Ta As As As As Ta Ta As As As As Ta Ta As As As As Ta Ta As As As As Ta Ta As As As As Ta Ta As As As As Ta Ta As As As As Ta Ta As As As As Ta Ta As As As As Ta Ta As As As As Ta Ta As As As As Ta Ta As As As As Ta Ta As As As As Ta Ta As As As As Ta Ta As As As As Ta Ta As As As As Ta Ta As As Ag Ag Ag Ag Ba Ag Ag Ag Ag Ag Ba Ag Ag Ag Ag Ag Ba Ag Ag Ag Ag Ag Ba Ag Ag Ag Ag Ag Ba Ag Ag Ag Ag Ag Ba Ag Ag Ag Ag Ag Ba Ag Ag Ag Ag Ag Ba Ag Ag Ag Ag Ag Ba Ag Ag Ag Ag Ag Ba Ag Ag Ag Ag Ag Ba Ag Ag Ag Ag Ag Ba Ag Ag Ag Ag Ag Ba Ag Ag Ag Ag Ag Ba Ag Ag Ag Ag Ag Ba Ag Ag Ag Ag Ag Ba Ag Ag Ag Ag Ag Ba Ag Ag Ag Ag Ag Ba Ag", "substrate_atoms": 120, "positions_from_the_learned_potential_A": [[-10.22, 8.26, 6.79], [-10.22, 3.19, 7.26], [-11.93, 1.33, 7.96], [-11.92, 7.11, 8.51], [-10.22, 5.06, 8.83], [-10.22, 0.09, 9.69], [-11.92, 2.55, 10.32], [-11.92, 6.25, 10.99], [-10.22, 4.28, 11.48], [-13.62, 1.33, 12.07], [-11.92, 8.06, 12.6], [-11.92, 3.06, 13.24], [-10.22, 5.5, 13.96], [-10.22, 0.5, 14.6], [-11.92, 7.23, 15.13], [-11.92, 4.29, 15.74], [-10.22, 2.33, 16.2], [-10.22, 6.01, 16.9], [-11.92, 8.45, 17.49], [-11.92, 3.49, 18.41], [-10.2, 1.46, 18.65], [-13.62, 7.28, 19.23], [-11.92, 5.44, 19.99], [-11.92, 0.37, 20.39], [-6.81, 8.26, 6.79], [-6.82, 3.19, 7.26], [-8.52, 1.33, 7.96], [-8.52, 7.11, 8.51], [-6.81, 5.06, 8.83], [-6.82, 0.09, 9.69], [-8.52, 2.55, 10.32], [-8.52, 6.25, 10.99], [-6.81, 4.28, 11.48], [-10.22, 1.33, 12.07], [-8.52, 8.06, 12.6], [-8.52, 3.06, 13.24], [-6.81, 5.5, 13.96], [-6.81, 0.5, 14.6], [-8.52, 7.23, 15.13], [-8.52, 4.28, 15.74], [-6.81, 2.33, 16.18], [-6.81, 6.0, 16.89], [-8.52, 8.45, 17.48], [-8.51, 3.49, 18.43], [-6.82, 1.45, 18.62], [-10.21, 7.28, 19.24], [-8.5, 5.46, 20.08], [-8.48, 0.32, 20.41], [-3.41, 8.26, 6.79], [-3.41, 3.19, 7.26], [-5.12, 1.33, 7.96], [-5.11, 7.11, 8.51], [-3.4, 5.06, 8.83], [-3.41, 0.09, 9.69], [-5.11, 2.55, 10.32], [-5.11, 6.25, 10.99], [-3.41, 4.28, 11.48], [-6.81, 1.33, 12.07], [-5.11, 8.06, 12.6], [-5.11, 3.06, 13.24], [-3.41, 5.5, 13.96], [-3.41, 0.5, 14.6], [-5.11, 7.23, 15.13], [-5.1, 4.29, 15.74], [-3.4, 2.33, 16.2], [-3.4, 6.02, 16.91], [-5.08, 8.45, 17.49], [-5.11, 3.49, 18.41], [-3.4, 1.47, 18.67], [-6.79, 7.28, 19.18], [-5.1, 5.43, 20.05], [-5.11, 0.39, 20.41], [-0.0, 8.26, 6.79], [-0.0, 3.19, 7.26], [-1.71, 1.33, 7.96], [-1.71, 7.11, 8.51], [-17.03, 5.06, 8.83], [-0.0, 0.09, 9.69], [-1.7, 2.55, 10.32], [-1.71, 6.25, 10.99], [-0.0, 4.28, 11.48], [-3.41, 1.33, 12.07], [-1.7, 8.06, 12.6], [-1.7, 3.06, 13.24], [0.0, 5.5, 13.96], [-0.0, 0.5, 14.6], [-1.7, 7.23, 15.13], [-1.71, 4.29, 15.74], [-17.03, 2.33, 16.18], [-17.03, 6.0, 16.89], [-1.73, 8.45, 17.49], [-1.7, 3.49, 18.41], [-17.02, 1.45, 18.62], [-3.4, 7.27, 19.3], [-1.71, 5.43, 20.05], [-1.7, 0.38, 20.41], [-13.63, 8.26, 6.79], [-13.63, 3.19, 7.26], [-15.33, 1.33, 7.96], [-15.33, 7.11, 8.51], [-13.62, 5.06, 8.83], [-13.63, 0.09, 9.69], [-15.33, 2.55, 10.32], [-15.33, 6.25, 10.99], [-13.63, 4.28, 11.48], [-17.03, 1.33, 12.07], [-15.33, 8.06, 12.6], [-15.33, 3.06, 13.24], [-13.62, 5.5, 13.96], [-13.62, 0.5, 14.6], [-15.33, 7.23, 15.13], [-15.33, 4.28, 15.74], [-13.62, 2.33, 16.19], [-13.62, 6.01, 16.9], [-15.32, 8.44, 17.48], [-15.33, 3.49, 18.43], [-13.64, 1.46, 18.65], [-0.01, 7.28, 19.19], [-15.34, 5.46, 20.08], [-15.35, 0.32, 20.41], [-11.94, 7.31, 36.41], [-10.54, 0.79, 35.56], [-7.66, 0.79, 35.56], [-9.1, 7.31, 34.84], [-11.94, 7.32, 33.05], [-9.1, 0.79, 33.02], [-9.1, 7.31, 31.3], [-7.68, 0.79, 30.41], [-10.52, 0.79, 30.42], [-6.26, 7.31, 29.52], [-9.1, 7.32, 27.77], [-11.94, 0.79, 27.77], [-11.94, 7.3, 26.08], [-10.54, 0.81, 25.18], [-7.66, 0.8, 25.21], [-9.11, 7.28, 24.5], [-11.94, 7.14, 22.75], [-9.12, 0.73, 22.77], [-6.26, 7.31, 36.41], [-4.87, 0.79, 35.56], [-1.98, 0.79, 35.56], [-3.42, 7.31, 34.84], [-6.26, 7.32, 33.05], [-3.42, 0.79, 33.02], [-3.42, 7.31, 31.3], [-2.01, 0.79, 30.41], [-4.85, 0.79, 30.42], [-0.59, 7.31, 29.52], [-3.43, 7.32, 27.77], [-6.26, 0.79, 27.77], [-6.2, 7.31, 26.03], [-4.83, 0.85, 25.01], [-2.02, 0.84, 25.02], [-3.43, 7.29, 24.3], [-6.37, 7.22, 22.63], [-3.42, 0.71, 22.47], [-0.59, 7.31, 36.41], [-16.22, 0.79, 35.56], [-13.33, 0.79, 35.56], [-14.78, 7.31, 34.84], [-0.59, 7.32, 33.05], [-14.78, 0.79, 33.02], [-14.78, 7.31, 31.3], [-13.36, 0.79, 30.41], [-16.2, 0.79, 30.42], [-11.94, 7.31, 29.52], [-14.78, 7.32, 27.77], [-0.59, 0.79, 27.77], [-0.67, 7.31, 26.03], [-16.22, 0.79, 25.23], [-13.34, 0.81, 25.18], [-14.76, 7.28, 24.49], [-0.48, 7.21, 22.64], [-14.78, 0.74, 22.79], [-11.94, 2.96, 36.41], [-10.54, 5.14, 35.56], [-7.66, 5.14, 35.56], [-9.1, 2.96, 34.84], [-11.94, 2.97, 33.05], [-9.1, 5.14, 33.02], [-9.1, 2.96, 31.3], [-7.68, 5.14, 30.41], [-10.52, 5.14, 30.42], [-6.26, 2.96, 29.52], [-9.1, 2.97, 27.77], [-11.94, 5.14, 27.77], [-11.94, 2.96, 26.03], [-10.52, 5.09, 25.16], [-7.65, 5.11, 25.18], [-9.08, 2.97, 24.28], [-11.95, 2.97, 22.12], [-9.1, 5.15, 22.57], [-6.26, 2.96, 36.41], [-4.87, 5.14, 35.56], [-1.98, 5.14, 35.56], [-3.42, 2.96, 34.84], [-6.26, 2.97, 33.05], [-3.42, 5.14, 33.02], [-3.42, 2.96, 31.3], [-2.01, 5.14, 30.41], [-4.85, 5.14, 30.42], [-0.59, 2.96, 29.52], [-3.43, 2.97, 27.77], [-6.26, 5.14, 27.77], [-6.22, 2.96, 25.98], [-4.84, 5.09, 25.02], [-2.02, 5.09, 25.03], [-3.42, 3.02, 23.97], [-6.39, 3.01, 21.88], [-3.43, 5.31, 22.2], [-0.59, 2.96, 36.41], [-16.22, 5.14, 35.56], [-13.33, 5.14, 35.56], [-14.78, 2.96, 34.84], [-0.59, 2.97, 33.05], [-14.78, 5.14, 33.02], [-14.78, 2.96, 31.3], [-13.36, 5.14, 30.41], [-16.2, 5.14, 30.42], [-11.94, 2.96, 29.52], [-14.78, 2.97, 27.77], [-0.59, 5.14, 27.77], [-0.63, 2.96, 25.97], [-16.23, 5.12, 25.19], [-13.36, 5.08, 25.16], [-14.81, 2.97, 24.3], [-0.45, 3.02, 21.87], [-14.78, 5.14, 22.58]], "relaxed_positions_A": [[-10.22, 8.26, 6.79], [-10.22, 3.19, 7.26], [-11.93, 1.33, 7.96], [-11.92, 7.11, 8.51], [-10.22, 5.06, 8.83], [-10.22, 0.09, 9.69], [-11.92, 2.55, 10.32], [-11.92, 6.25, 10.99], [-10.22, 4.28, 11.48], [-13.62, 1.33, 12.07], [-11.92, 8.06, 12.6], [-11.92, 3.06, 13.24], [-10.22, 5.5, 13.96], [-10.22, 0.5, 14.6], [-11.92, 7.23, 15.13], [-11.92, 4.28, 15.73], [-10.22, 2.33, 16.2], [-10.22, 6.03, 16.88], [-11.92, 8.47, 17.5], [-11.92, 3.49, 18.4], [-10.21, 1.47, 18.66], [-13.62, 7.3, 19.23], [-11.92, 5.49, 20.03], [-11.92, 0.39, 20.41], [-6.81, 8.26, 6.79], [-6.82, 3.19, 7.26], [-8.52, 1.33, 7.96], [-8.52, 7.11, 8.51], [-6.81, 5.06, 8.83], [-6.82, 0.09, 9.69], [-8.52, 2.55, 10.32], [-8.52, 6.25, 10.99], [-6.81, 4.28, 11.48], [-10.22, 1.33, 12.07], [-8.52, 8.06, 12.6], [-8.52, 3.06, 13.24], [-6.81, 5.5, 13.96], [-6.81, 0.5, 14.6], [-8.52, 7.23, 15.13], [-8.51, 4.28, 15.74], [-6.81, 2.33, 16.19], [-6.81, 6.02, 16.88], [-8.51, 8.47, 17.5], [-8.51, 3.51, 18.47], [-6.8, 1.47, 18.63], [-10.22, 7.3, 19.23], [-8.51, 5.52, 20.17], [-8.48, 0.36, 20.42], [-3.41, 8.26, 6.79], [-3.41, 3.19, 7.26], [-5.12, 1.33, 7.96], [-5.11, 7.11, 8.51], [-3.4, 5.06, 8.83], [-3.41, 0.09, 9.69], [-5.11, 2.55, 10.32], [-5.11, 6.25, 10.99], [-3.41, 4.28, 11.48], [-6.81, 1.33, 12.07], [-5.11, 8.06, 12.6], [-5.11, 3.06, 13.24], [-3.41, 5.5, 13.96], [-3.41, 0.5, 14.6], [-5.11, 7.23, 15.13], [-5.11, 4.28, 15.73], [-3.41, 2.33, 16.2], [-3.41, 6.04, 16.89], [-5.08, 8.47, 17.5], [-5.11, 3.51, 18.4], [-3.41, 1.49, 18.67], [-6.8, 7.31, 19.2], [-5.09, 5.48, 20.1], [-5.11, 0.4, 20.43], [-0.0, 8.26, 6.79], [-0.0, 3.19, 7.26], [-1.71, 1.33, 7.96], [-1.71, 7.11, 8.51], [-17.03, 5.06, 8.83], [-0.0, 0.09, 9.69], [-1.7, 2.55, 10.32], [-1.71, 6.25, 10.99], [-0.0, 4.28, 11.48], [-3.41, 1.33, 12.07], [-1.7, 8.06, 12.6], [-1.7, 3.06, 13.24], [0.0, 5.5, 13.96], [0.0, 0.5, 14.6], [-1.7, 7.23, 15.13], [-1.7, 4.28, 15.73], [-17.03, 2.33, 16.19], [-17.03, 6.02, 16.88], [-1.73, 8.47, 17.5], [-1.7, 3.51, 18.4], [-17.04, 1.47, 18.63], [-3.41, 7.29, 19.3], [-1.72, 5.48, 20.1], [-1.71, 0.4, 20.43], [-13.63, 8.26, 6.79], [-13.63, 3.19, 7.26], [-15.33, 1.33, 7.96], [-15.33, 7.11, 8.51], [-13.62, 5.06, 8.83], [-13.63, 0.09, 9.69], [-15.33, 2.55, 10.32], [-15.33, 6.25, 10.99], [-13.63, 4.28, 11.48], [-17.03, 1.33, 12.07], [-15.33, 8.06, 12.6], [-15.33, 3.06, 13.24], [-13.62, 5.5, 13.96], [-13.62, 0.5, 14.6], [-15.33, 7.23, 15.13], [-15.33, 4.28, 15.75], [-13.62, 2.33, 16.2], [-13.63, 6.03, 16.88], [-15.33, 8.47, 17.5], [-15.33, 3.51, 18.47], [-13.63, 1.47, 18.66], [-0.01, 7.31, 19.2], [-15.33, 5.52, 20.17], [-15.36, 0.36, 20.42], [-11.94, 7.33, 36.47], [-10.54, 0.8, 35.62], [-7.66, 0.8, 35.62], [-9.1, 7.33, 34.9], [-11.94, 7.33, 33.11], [-9.1, 0.8, 33.08], [-9.1, 7.32, 31.36], [-7.68, 0.8, 30.47], [-10.52, 0.8, 30.47], [-6.26, 7.32, 29.58], [-9.1, 7.33, 27.83], [-11.94, 0.8, 27.83], [-11.94, 7.31, 26.14], [-10.54, 0.82, 25.22], [-7.66, 0.81, 25.26], [-9.11, 7.3, 24.53], [-11.95, 7.16, 22.77], [-9.11, 0.74, 22.81], [-6.26, 7.33, 36.47], [-4.87, 0.8, 35.62], [-1.98, 0.8, 35.62], [-3.42, 7.33, 34.9], [-6.26, 7.33, 33.11], [-3.42, 0.8, 33.08], [-3.42, 7.32, 31.36], [-2.01, 0.8, 30.47], [-4.85, 0.8, 30.47], [-0.59, 7.32, 29.58], [-3.43, 7.33, 27.83], [-6.26, 0.8, 27.83], [-6.19, 7.32, 26.08], [-4.83, 0.86, 25.06], [-2.02, 0.86, 25.06], [-3.43, 7.31, 24.36], [-6.36, 7.24, 22.67], [-3.42, 0.71, 22.52], [-0.59, 7.33, 36.47], [-16.22, 0.8, 35.62], [-13.33, 0.8, 35.62], [-14.78, 7.33, 34.9], [-0.59, 7.33, 33.11], [-14.78, 0.8, 33.08], [-14.78, 7.32, 31.36], [-13.36, 0.8, 30.47], [-16.2, 0.8, 30.47], [-11.94, 7.32, 29.58], [-14.78, 7.33, 27.83], [-0.59, 0.8, 27.83], [-0.66, 7.32, 26.08], [-16.22, 0.8, 25.27], [-13.35, 0.82, 25.23], [-14.77, 7.3, 24.54], [-0.49, 7.23, 22.68], [-14.78, 0.74, 22.83], [-11.94, 2.98, 36.47], [-10.54, 5.15, 35.62], [-7.66, 5.15, 35.62], [-9.1, 2.98, 34.9], [-11.94, 2.98, 33.11], [-9.1, 5.15, 33.08], [-9.1, 2.97, 31.36], [-7.68, 5.15, 30.47], [-10.52, 5.15, 30.47], [-6.26, 2.97, 29.58], [-9.1, 2.98, 27.83], [-11.94, 5.15, 27.83], [-11.94, 2.97, 26.07], [-10.53, 5.1, 25.2], [-7.65, 5.13, 25.23], [-9.08, 2.98, 24.35], [-11.95, 3.02, 22.13], [-9.11, 5.16, 22.67], [-6.26, 2.98, 36.47], [-4.87, 5.15, 35.62], [-1.98, 5.15, 35.62], [-3.42, 2.98, 34.9], [-6.26, 2.98, 33.11], [-3.42, 5.15, 33.08], [-3.42, 2.97, 31.36], [-2.01, 5.15, 30.47], [-4.85, 5.15, 30.47], [-0.59, 2.97, 29.58], [-3.43, 2.98, 27.83], [-6.26, 5.15, 27.83], [-6.23, 2.97, 26.04], [-4.84, 5.1, 25.07], [-2.02, 5.1, 25.07], [-3.42, 3.03, 24.0], [-6.42, 3.07, 21.88], [-3.42, 5.35, 22.3], [-0.59, 2.98, 36.47], [-16.22, 5.15, 35.62], [-13.33, 5.15, 35.62], [-14.78, 2.98, 34.9], [-0.59, 2.98, 33.11], [-14.78, 5.15, 33.08], [-14.78, 2.97, 31.36], [-13.36, 5.15, 30.47], [-16.2, 5.15, 30.47], [-11.94, 2.97, 29.58], [-14.78, 2.98, 27.83], [-0.59, 5.15, 27.83], [-0.62, 2.97, 26.03], [-16.23, 5.13, 25.24], [-13.36, 5.1, 25.21], [-14.81, 2.98, 24.36], [-0.42, 3.06, 21.88], [-14.77, 5.15, 22.68]], "largest_force_eV_per_A": 0.024}, "notes_on_the_results": {"warnings": ["TaAs₂ has few states at its Fermi level, which its faces, strain or doping can therefore move, and it's calculated without spin–orbit coupling. On this k-mesh its slab shows a gap of 0.16 eV, within which that level is unsure, and the standard errors allow half of it."]}, "run_times": ["structure search with the learned potential PET-MAD and D3 (228 atoms): 344 s on 16 vCPUs (AMD EPYC).", "r²SCAN+rVV10 relaxation of a slab in our DFT code, 5 runs (108 to 228 atoms): 86 to 1,585 s each on 16 vCPUs (AMD EPYC).", "r²SCAN+rVV10 single point of a slab in our DFT code, 2 runs (228 atoms): 448 to 561 s each on 60 vCPUs (AMD EPYC, Intel Xeon).", "r²SCAN+rVV10 single point of a slab in our DFT code, 3 runs (108 to 120 atoms): 261 to 524 s each on 16 vCPUs (Intel Xeon)."]}